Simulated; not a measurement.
{"formula": "AgTeSe2", "space_group": "P4/mmm", "property": "electric field gradients and quadrupole couplings", "method": {"name": "r²SCAN+rVV10", "program": "dft", "known_error": "In our tests on 74 crystals, 83 quadrupole couplings of various elements lay typically 10% from the measured ones, and within 25% four times in five, though small ones can be far off."}, "notes": ["The gradients are for atoms at rest. Vzz is the tensor's principal value of largest size. A site's number counts its element's sites in the structure's order.", "Spin–orbit coupling is left out, which can move the gradients at and beside Te. In our tests it moved some heavy elements' by next to nothing, and Bi's in Bi₂Se₃ by over half."], "caution": "Some of these results are doubtful; see the notes after them.", "values": {"sites": {"Ag": {"Vzz_1e21_V_per_m2": 0.96, "asymmetry": 0.0, "Vzz_axis": "along c (towards a neighbouring Se)"}, "Te": {"Vzz_1e21_V_per_m2": null}, "Se1": {"Vzz_1e21_V_per_m2": -27.0, "asymmetry": 0.0}, "Se2": {"Vzz_1e21_V_per_m2": 30.7, "asymmetry": 0.0}}}, "structure": {"cell": {"a": 4.062, "c": 5.681}, "sites": [["Ag", "1a", 0, 0, 0], ["Te", "1d", 0.5, 0.5, 0.5], ["Se", "1b", 0, 0, 0.5], ["Se", "1c", 0.5, 0.5, 0]], "relaxed_in": "r²SCAN+rVV10", "starting_structure": "a calculated one from the Alexandria database"}, "ground_state": {"method": "r²SCAN+rVV10", "program": "dft", "energy_above_hull_meV_per_atom": 30, "magnetic_order": "none"}, "notes_on_the_results": {"notes": ["In 10²¹ V/m², Vzz comes out as +2.46 (asymmetry 0.00) at Te. That isn't given as a value, since it changes much with the k-points.", "At Ag, a coarser mesh of k-points changes the gradient by 11%.", "By Löwdin's projections, Ag's d orbitals hold 9.86 electrons, and dxy + dx²−y² − (dxz + dyz)/2 − dz² is 0.00, with z along the axis of Vzz. These counts move charge from anions to cations, so they compare only between sites with like neighbours, and to about 0.03 electron. A positive imbalance makes Vzz more positive, but uneven p orbitals, which aren't counted, often outweigh it.", "At Se1 and Se2, a coarser mesh of k-points may change the gradient by up to a quarter, or by 0.04 × 10²¹ V/m² where it is small.", "The remaining notes are on the crystal's structure and ground state.", "The crystal's relaxation began in space group P4mm with 4 atoms in the primitive cell, and ended within 0.03 Å of the higher symmetry of space group P4/mmm."]}, "run_times": {"this_property": ["r²SCAN+rVV10 single point with electric field gradients, 2 runs (4 atoms): 12 s (3,920 k-points) and 25 s (10,976 k-points) on 16 vCPUs (AMD EPYC).", "r²SCAN+rVV10 single point (4 atoms, 2,268 k-points): 39 s on 4 vCPUs (AMD EPYC).", "Together these used 12 vCPU-minutes."]}}